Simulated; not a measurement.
{"formula": "SrCaTc2O8", "space_group": "I-4", "property": "orbital make-up of the electronic states", "method": {"name": "r²SCAN, with Löwdin's projections of the states", "program": "our DFT code", "known_error": "In our tests on 61 crystals, our DFT code and VASP agreed within 0.05 eV on a centre and 1 point on a share nine times in ten, but another choice of orbitals often changes a share by 10 to 60% of itself, and typically moves a centre by 0.1 eV, or by 0.3 for an early metal's d and 0.7 for a metal's p."}, "notes": ["Our DFT code projects the states on free atoms' orbitals, made orthogonal by Löwdin's method, and our own script averages over energy, so counts and shares are approximate.", "A shell's centre is the mean energy of the middle 80% of its filled states, over all its element's atoms, and its marks are the means around their 10% and 90% points. Its count includes its share of the bonds, so a formally empty shell has one too.", "What a shell has below the lowest energy that is counted, as in the 2s bands of N, O and F, is left out, so its count can be short.", "Energies are from the valence-band top, and states are counted down to −12 eV. A shell may have gaps between its marks, so its centre is a mean and needn't be a level. Weight in a distant band can pull a mark far out, and the centre too.", "The shares of the highest filled and the lowest empty state are means over any states that are degenerate with them. Those within 0.3 eV can differ, since a flatter band nearby can outweigh that state.", "The rest of the states lies in shells that aren't named, such as most elements' outer s, or in no orbital, as between the atoms. Most metals' empty p shells aren't projected on, so their neighbours' counts and shares take in part of that weight.", "The empty d shells of Sr and Ca are projected on for the shares, and not for the counts.", "The d shells of Sr and Ca are wide enough to take in part of the neighbours' states, so their weight in the filled states can be too high.", "The remaining notes are on the crystal's structure and ground state.", "r²SCAN can choose the wrong magnetic order, or give one to a crystal that really has none."], "caution": "The crystal's structure or ground state is in some doubt; see the notes after the results.", "values": {"filled_shells": {"Tc 4d": {"electrons_per_atom": 4.4, "centre_eV": -6.41, "lower_mark_eV": -7.3, "upper_mark_eV": -2.0}, "O 2p": {"electrons_per_atom": 4.9, "centre_eV": -4.7, "lower_mark_eV": -7.0, "upper_mark_eV": -3.1}}, "shares_within_0.3_eV_of_the_valence_band_top_percent": {"Tc 4d": 49, "O 2p": 44, "Ca 3d": 1, "Sr 4d": 1, "the rest": 3}, "shares_within_0.3_eV_of_the_conduction_band_bottom_percent": {"Tc 4d": 52, "O 2p": 40, "Sr 4d": 3, "Ca 3d": 3, "the rest": 2}, "shares_of_the_highest_filled_state_percent": {"Tc 4d": 49, "O 2p": 47, "Ca 3d": 1, "the rest": 3}, "shares_of_the_lowest_empty_state_percent": {"Tc 4d": 54, "O 2p": 35, "Ca 3d": 6, "Sr 4d": 5, "the rest": 1}}, "structure": {"cell": {"a": 5.313, "c": 11.731}, "sites": [["Sr", "2a", 0, 0, 0], ["Ca", "2c", 0, 0.5, 0.25], ["Tc", "2b", 0, 0, 0.5], ["Tc", "2d", 0, 0.5, 0.75], ["O", "8g", 0.1357, 0.2494, 0.4208], ["O", "8g", 0.153, 0.744, 0.8258]], "relaxed_in": "r²SCAN", "starting_structure": "a calculated one from the Alexandria database"}, "ground_state": {"method": "r²SCAN", "program": "our DFT code", "energy_above_hull_meV_per_atom": 8, "magnetic_order": "ferrimagnetic"}, "notes_on_the_results": {"notes": ["The remaining notes are on the crystal's structure and ground state.", "Its opposed Tc moments are equal, as in an antiferromagnet, and it counts as ferrimagnetic only because no symmetry relates their sites.", "Without a U, the gap in r²SCAN of a compound with moments on an open d shell can be several times too narrow."]}, "run_times": {"this_property": ["Our DFT code, r²SCAN single point with density of states, 2 runs (12 atoms, 6×6×6 k-mesh, 12×12×12 k-mesh for the density of states, spin-polarised): 83 to 89 s each on 16 vCPUs (Intel Xeon).", "Of these, the runs added for the analysis of the shells (methods run: r²SCAN) used 22 vCPU-minutes.", "Of these, the runs added for the analysis of the band edges (methods run: r²SCAN) used 24 vCPU-minutes.", "A calculation may also rest on runs that weren't added for it."]}}